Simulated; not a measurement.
{"formula": "AgBiOF2", "space_group": "Cmcm", "property": "refractive index and optical absorption", "method": {"name": "r²SCAN by independent particles, moved to HSE06's gap, without excitons, local fields, phonons or spin–orbit coupling", "program": "dft", "known_error": "In our tests on 54 crystals with direct gaps over 1.2 eV, it missed the refractive index measured below the gap by 3% on average, while Abbe numbers were about a quarter too high, and absorption near the edge was often only half the measured."}, "notes": ["If p, d or f levels of Bi form a band edge, spin–orbit coupling mixes them, which can brighten a weak or forbidden transition, though not one that parity forbids, and can shrink the spread between polarisations.", "The onsets share the error of HSE06's gap. In our tests on 56 compounds of Tl, Pb or Bi, HSE06 without spin–orbit coupling missed the measured gap by 0.5 eV on average, and was usually too wide.", "Coordinates of k are in the reciprocal axes of the conventional cell.", "The remaining notes are on the crystal's structure and ground state.", "r²SCAN puts Cu's and Ag's filled d levels too high, so such a compound's gap is typically 1 to 2 eV too narrow, and can close.", "With spin–orbit coupling a gap in r²SCAN is usually too narrow, so it needn't be nearer the real one than the gap without."], "caution": "Some of these results are doubtful; see the notes after them.", "structure": {"cell": {"a": 3.524, "b": 12.057, "c": 7.267}, "sites": [["Ag", "4a", 0, 0, 0], ["Bi", "4c", 0, 0.2792, 0.25], ["O", "4c", 0, 0.8924, 0.25], ["F", "8f", 0, 0.3336, 0.5532]], "relaxed_in": "r²SCAN", "starting_structure": "a calculated one from the Open Quantum Materials Database"}, "values": {"refractive_index_at_long_wavelengths": 2.02, "electronic_permittivity": 4.09, "refractive_index_at_589_nm": 2.09, "refractive_index_at_589_nm_by_polarisation": {"along a": 2.17, "along b": 2.09, "along c": 2.0}, "birefringence_at_long_wavelengths": 0.145, "birefringence_at_589_nm": 0.174, "abbe_number": null, "onset_of_direct_absorption_at_1_per_μm_eV": 3.23, "onset_above_band_gap_eV": 0.7, "onset_of_direct_absorption_at_10_per_μm_eV": 4.27, "direct_absorption_at_589_nm_per_μm": 0, "efficiency_of_an_ideal_solar_cell_0.5_μm_thick_by_direct_absorption_percent": 3.0}, "ground_state": {"method": "r²SCAN", "program": "dft", "energy_above_hull_meV_per_atom": 28, "magnetic_order": "none"}, "notes_on_the_results": {"notes": ["Every transition is moved up by 0.92 eV, which makes the least direct gap 2.77 eV, as in HSE06. The band gap in HSE06 is 2.53 eV, and without phonons nothing is absorbed between the two.", "The transition across r²SCAN's least direct gap, at the zone-boundary point k = (0, 1, 0), is forbidden or nearly so: its Kane energy 2|p|²/m is under 0.01 eV. The first transition at that point whose mean Kane energy is 1 eV or more lies 1.49 eV higher.", "Direct absorption that is under 1 per μm, but can still matter in a thick piece, begins at the least direct gap of 2.77 eV.", "Some polarisation reaches 1 per μm at 3.11 eV, and at 3.97 eV all of them do, a spread of 0.86 eV. By axis, it is first reached at 3.11 eV along a, 3.14 eV along b and 3.97 eV along c.", "Up to 10 eV, the mean ε₂, smoothed, has peaks of 4.0 at 5.9 eV, 4.4 at 8.5 eV and 4.9 at 9.2 eV.", "The mean index rises by 0.0536 from 656 to 486 nm, for an Abbe number of 20.3, which doesn't count, since with phonons the crystal would absorb some of that light across its indirect gap.", "Sunlight (AM1.5G) offers 5.9 mA/cm² above the band gap of 2.53 eV, of which a film 500 nm thick on a mirror, with no reflection at its front, absorbs 1.5 by direct transitions. With only the radiative loss of a perfect absorber with that gap, a film's efficiency would be 3.0%.", "Spin–orbit coupling, which is left out, narrows the least direct gap by 0.28 eV, and may move the onsets by as much."]}, "run_times": {"this_property": ["HSE06 single point with band energies (10 atoms, 108 k-points, bands at 4 k-points): 23 s on 16 vCPUs (AMD EPYC).", "r²SCAN single point with independent-particle optics, 2 runs (10 atoms, 120 k-points): 11 s (1 k-point for the optics, 16 empty bands) and 4.1 min (33 empty bands) on 4 vCPUs (AMD EPYC).", "Together these used 23 vCPU-minutes."]}}